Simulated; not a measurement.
{"formula": "K2LiGaF6", "space_group": "Fm-3m", "property": "point defect", "of": {"defect": "Li on Ga's site"}, "method": {"name": "HSE06 supercell at one k-point, with the atoms held where r²SCAN left them after a search in PBEsol, and corrected for its size", "program": "VASP 6.6.1, with our DFT code for the band gap and the permittivities, and pydefect 0.10.1 for the correction", "known_error": "This sort of defect wasn't checked systematically, but donors' levels deeper than 0.1 eV were 0.3 eV from measured ones on average, and anion vacancies' 0.5 eV; it binds localised holes less deeply than our study in r²SCAN, by up to 2 eV in the widest gaps."}, "notes": ["The remaining notes are on the crystal's structure and ground state.", "The gap of a halide in r²SCAN is typically 25 to 35% too narrow, by our tests."], "caution": "Some of these results are doubtful; see the notes after them.", "values": {"stable_charges": null, "transition_levels": null}, "structure": {"cell": {"a": 7.926}, "sites": [["K", "8c", 0.25, 0.25, 0.25], ["Li", "4a", 0, 0, 0], ["Ga", "4b", 0.5, 0.5, 0.5], ["F", "24e", 0.2604, 0, 0]], "relaxed_in": "r²SCAN", "starting_structure": "a calculated one from the Materials Project"}, "ground_state": {"method": "r²SCAN", "program": "our DFT code", "energy_above_hull_meV_per_atom": 0, "magnetic_order": "none"}, "notes_on_the_results": {"notes": ["Charges from +2 to −2 were calculated, in a supercell of 60 atoms whose images lie 9.7 Å apart. There, at one mean-value k-point, away from Γ, VASP relaxed 19 defect structures with PBEsol, and then, with r²SCAN, the best at each charge that the defect held. A relaxation stops, often at its first step in the second functional, once it is predicted to gain under 4 meV more in the first or 8 meV in the second, and that gain is counted. One that runs out of steps may have up to 50 meV left. The size correction (after Kumagai and Oba) uses a static permittivity of 7.3.", "VASP then ran HSE06 on four of the defect's structures and on the perfect cell, with the atoms held. Those are the states that were stable in r²SCAN or might become so, and the hybrid hasn't tested any other charge. The valence-band top is the perfect cell's highest level, moved by r²SCAN's step from its k-point to the true top, and the gap of 9.0 eV is HSE06's by our DFT code.", "Its levels in HSE06 aren't settled, since not every run finished soundly.", "Counting from the valence-band top, the study from r²SCAN's energies, in the same gap, has (+1/−1) unsettled at 1.10 eV; (−1/−2) at 4.25 eV. That study's energy at a charge of −1 isn't plain r²SCAN's, whose self-interaction tends to spread a carrier. The trapped hole's energy is taken from its orbital, as calculated in the same structure without that carrier. Not all of that study's levels are settled.", "These further numbers aren't settled. By HSE06's own states, at +1, −1 and −2, (+1/−1) lies 1.68 eV above the valence-band top, and (−1/−2) lies 2.73 eV above the valence-band top."]}, "run_times": {"this_property": ["Our DFT code, r²SCAN single point (10 atoms, 4×4×4 k-mesh): 4 s on 4 vCPUs (Intel Xeon 6975P-C).", "Our DFT code, HSE06 single point (10 atoms, 4×4×4 k-mesh): 14 s on 16 vCPUs (Intel Xeon).", "Our DFT code, r²SCAN single point with band energies (10 atoms, 5×5×5 k-mesh, bands at 4 k-points): 8 s on 4 vCPUs (Intel Xeon).", "Our DFT code, r²SCAN DFPT Γ-point phonons, permittivity and Born charges with their ground state (10 atoms, 4×4×4 k-mesh, further k-points of its own for the field's response): 56 s on 4 vCPUs (Intel Xeon).", "pydefect, finite-size charge corrections, 28 runs: 1 to 3 s each on 4 vCPUs, summing to 61 s.", "Its runs, timed or not, include those on the perfect crystal, and the semilocal search for the defect's structures."]}}